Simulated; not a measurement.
{"formula": "NaSr3CoO6", "space_group": "R-3c", "property": "Bader charges", "method": {"name": "r²SCAN+U (U = 2.3 eV on Co), with Bader's analysis of the density", "program": "our DFT code", "known_error": "In our tests on over 100 crystals, our DFT code's and VASP's mean charges of an element differed by 0.01 e in the median, and by about 0.3 e at most, in perchlorates, where our DFT code's match a calculation with all the electrons."}, "notes": ["A Bader charge is not an oxidation state: in a salt it's usually smaller, and in an alloy it also counts how the atoms share the space.", "Our own script averages the atoms' charges, and gives any maximum of the density on a bond between two like atoms of a non-metal or metalloid to those atoms.", "The remaining notes are on the crystal's structure and ground state.", "In our tests on oxides, the gap in r²SCAN with a U missed measured ones by 0.5 eV on average, and was about as often too wide as too narrow.", "r²SCAN+U can choose the wrong magnetic order, or give one to a crystal that really has none."], "values": {"mean_charges_e": {"Na": 0.85, "Sr": 1.59, "Co": 1.73, "O": -1.22}, "mean_basin_volumes_Å3": {"Na": 7.8, "Sr": 16.2, "Co": 6.6, "O": 14.1}}, "structure": {"cell": {"a": 9.465, "c": 11.395}, "sites": [["Na", "6a", 0, 0, 0.25], ["Sr", "18e", 0.3608, 0, 0.25], ["Co", "6b", 0, 0, 0], ["O", "36f", 0.0207, 0.1727, 0.4037]], "relaxed_in": "r²SCAN+U (U = 2.3 eV on Co)", "starting_structure": "a guess, made by putting other elements into another crystal's structure, and relaxing or resizing it with learned potentials"}, "ground_state": {"method": "r²SCAN+U", "program": "our DFT code", "energy_above_hull_meV_per_atom": 13, "magnetic_order": "antiferromagnetic"}, "run_times": {"this_property": ["Our DFT code, r²SCAN+U single point with Bader charges (22 atoms, 128 k-points, spin-polarised): 57 s on 16 vCPUs (Intel Xeon)."]}}